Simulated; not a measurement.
{"formula": "CaSnTe2", "space_group": "P4/mmm", "property": "phonon spectrum", "method": {"name": "harmonic phonons by finite displacements in r²SCAN+rVV10", "program": "Our DFT code for the forces and phonopy 4.13 for the interpolation, with our own scripts for the force constants and sums", "known_error": "In our tests of r²SCAN, 11 of 136 crystals with a measured structure had an imaginary mode, and in 7 crystals whose lowest mode was at 20i to 73i cm⁻¹, VASP's lay within 9 cm⁻¹ of it."}, "notes": ["The force constants are from frozen waves at 8 distinct wavevectors, on a superlattice that is at least 12 Å across.", "The LO–TO splitting is from Born charges and ε∞ found by perturbation theory in our DFT code with r²SCAN.", "The optical frequencies at Γ are without the shift of the longitudinal modes.", "The zone's boundary is listed only where a wave doubles the cell.", "The dispersion's lines are in the reciprocal axes of the conventional cell, and run from Γ up to the wave that doubles the primitive cell. A point with * is interpolated, which is least sure for the lowest branches, and can make a real mode imaginary. At ζ = 0 the longitudinal modes have their shift for that direction.", "A negative frequency is an imaginary one.", "The values leave out spin–orbit coupling.", "The remaining notes are on the crystal's structure and ground state.", "The ground state's two gaps alone don't show whether spin–orbit coupling has inverted the bands.", "With spin–orbit coupling a gap in r²SCAN+rVV10 is usually too narrow, unless the bands are inverted, so it needn't be nearer the real one than the gap without."], "caution": "Some of these results are doubtful; see the notes after them.", "values": {"has_imaginary_modes": true, "most_imaginary_frequency_cm-1": -25, "most_imaginary_at": "Γ", "highest_frequency_cm-1": 200, "optical_frequencies_at_gamma_cm-1": [-25, -24, -24, 48, 48, 70, 167, 167, 171], "highest_longitudinal_frequency_at_gamma_cm-1": 182, "frequencies_at_zone_boundary_cm-1": {"M": [-15, 31, 31, 46, 52, 58, 58, 74, 74, 170, 173, 173], "Z": [14, 14, 33, 33, 41, 41, 84, 101, 120, 168, 168, 174], "X": [25, 46, 59, 69, 93, 98, 103, 104, 121, 144, 171, 195], "A": [41, 41, 63, 63, 72, 72, 88, 97, 104, 162, 173, 173], "R": [74, 87, 91, 93, 96, 98, 104, 104, 116, 146, 176, 200]}, "dispersion_cm-1": {"(ζ, 0, 0)": {"ζ = 0": [-25, -24, 0, 0, 0, 45, 48, 70, 105, 167, 171, 179], "ζ = 1/8*": [-21, 13, 15, 31, 37, 57, 60, 69, 107, 165, 171, 181], "ζ = 1/4*": [6, 29, 44, 59, 66, 68, 76, 86, 112, 159, 171, 187], "ζ = 3/8*": [21, 41, 62, 63, 82, 91, 93, 103, 117, 150, 171, 192], "ζ = 1/2": [25, 46, 59, 69, 93, 98, 103, 104, 121, 144, 171, 195]}, "(ζ, ζ, 0)": {"ζ = 0": [-25, -24, 0, 0, 0, 45, 48, 70, 105, 167, 171, 179], "ζ = 1/8*": [-16, 19, 21, 28, 55, 60, 68, 75, 108, 169, 171, 178], "ζ = 1/4": [13, 34, 36, 52, 63, 67, 88, 99, 110, 171, 171, 171], "ζ = 3/8*": [6, 35, 44, 55, 58, 64, 73, 81, 96, 170, 171, 173], "ζ = 1/2": [-15, 31, 31, 46, 52, 58, 58, 74, 74, 170, 173, 173]}, "(0, 0, ζ)": {"ζ = 0": [-24, -24, 0, 0, 0, 48, 48, 65, 106, 167, 167, 182], "ζ = 1/8*": [-21, -21, 11, 11, 31, 48, 48, 73, 106, 167, 167, 181], "ζ = 1/4*": [-14, -14, 21, 21, 46, 46, 57, 91, 107, 168, 168, 179], "ζ = 3/8*": [9, 9, 29, 29, 43, 43, 76, 101, 113, 168, 168, 176], "ζ = 1/2": [14, 14, 33, 33, 41, 41, 84, 101, 120, 168, 168, 174]}}, "density_of_states": {"bin_width_cm-1": 10, "percent_of_modes": [0, 1, 2, 3, 6, 8, 11, 11, 11, 11, 9, 2, 0, 0, 1, 2, 6, 11, 3, 2], "percent_imaginary": 0.4}, "mean_frequency_cm-1": null, "zero_point_energy_meV_per_atom": null, "vibrational_entropy_J_per_K_mol_atoms": null, "isochoric_heat_capacity_J_per_K_mol_atoms": null}, "structure": {"cell": {"a": 4.489, "c": 6.36}, "sites": [["Ca", "1a", 0, 0, 0], ["Sn", "1d", 0.5, 0.5, 0.5], ["Te", "1b", 0, 0, 0.5], ["Te", "1c", 0.5, 0.5, 0]], "relaxed_in": "r²SCAN+rVV10", "starting_structure": "a calculated one from the Alexandria database"}, "ground_state": {"method": "r²SCAN+rVV10", "program": "our DFT code", "energy_above_hull_meV_per_atom": 11, "magnetic_order": "none"}, "notes_on_the_results": {"notes": ["There are imaginary modes at 2 of the 8 wavevectors that were calculated. The lowest calculated mode is 25i cm⁻¹ at Γ. It has 67% of its kinetic energy on Sn and 31% on Te, and moves the atoms mostly along c. Sn moves furthest. So the crystal would probably distort at 0 K, unless zero-point motion prevents it. Heat can make such a structure stable, which harmonic phonons can't show.", "The sums over the modes don't count as values, since they need every mode to be real. With every imaginary mode, which is 0.4% of all, taken as a real one of the same size, the sums over the zone give a mean frequency of 98 cm⁻¹, a zero-point energy of 18.3 meV per atom, and at 298 K an entropy of 47.1 and a heat capacity of 24.4 J/(K·mol of atoms). The lowest gap in the spectrum runs from 121 to 144 cm⁻¹.", "The remaining notes are on the crystal's structure and ground state.", "In r²SCAN+rVV10, a gap as narrow as this crystal's is often half the real one, or less."]}, "run_times": {"this_property": ["Our DFT code, r²SCAN+rVV10 single point (4 atoms, 512 k-points): 12 s on 4 vCPUs (AMD EPYC).", "Our DFT code, r²SCAN+rVV10 single point, 22 runs: from 9 s (4 atoms, 512 k-points) to 40 s (16 atoms, 128 k-points) on 16 vCPUs (AMD EPYC), summing to 6.5 min.", "Our DFT code, r²SCAN DFPT permittivity and Born charges with their ground state (4 atoms, 294 k-points, 2,352-point k-mesh for the density and further k-points of its own for the field's response): 5.0 min on 4 vCPUs (AMD EPYC).", "phonopy, phonon spectrum and thermal properties from given force constants (4 atoms): 2 s on 4 vCPUs (AMD EPYC).", "phonopy, phonon density of states from given force constants (4 atoms): 2 s on 4 vCPUs (AMD EPYC).", "phonopy, phonon dispersion from given force constants (4 atoms): 2 s on 4 vCPUs (AMD EPYC).", "Together these used 2.1 vCPU-hours."]}}